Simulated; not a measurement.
{"property": "capture of carriers at a defect's level", "host": "monoclinic ZrO₂", "formula": "ZrO2", "space_group": "P2_1/c", "defect": "Au on a site of Zr", "symbol": "Au_Zr", "level": "(+2/+1)", "method": "Every value is calculated by DFT, and not measured, in our plane-wave PAW DFT code. Each is under its method's name: the screened hybrid HSE06; DD-r²SCAN, which is r²SCAN with a share of 1/ε∞ = 0.206 of unscreened exact exchange; the middle-range hybrid HISS; or plain r²SCAN, whose gap is too narrow. The cell has 144 sites, on r²SCAN's lattice, with one mean-value k-point and smooth cutoffs centred on 510 eV (HSE06 and HISS) and 540 eV (DD-r²SCAN and r²SCAN). Each charge's start came from a search of many sites, shapes and spins in r²SCAN and HSE06. HSE06 relaxed those starts. To find two states that a downhill path joins, one charge's structure is then given the other charge and relaxed. Each method relaxed both states at those spins, and followed each along the line through the minima, with closed shells kept unpolarised. Lower electronic states were searched for at both minima's structures, and not at the other points. The points take a looser SCF tolerance than the default, which moved a test's energy by under 0.2 meV. Where the carrier leaves its orbital on the defect, the difference of the two curves is extended as a straight line. Levels have Kumagai and Oba's correction (Phys. Rev. B 89, 195205), and count from that method's own band edges. The ions beyond the cell are added, as a second vibration that a point charge displaces, to the relaxation energies, Huang–Rhys factors, light, barriers and cross-sections. Cross-sections follow Alkauskas, Yan and Van de Walle (Phys. Rev. B 90, 075202), on each method's anharmonic curves. All take HSE06's electron–phonon coupling with the bands within 26 meV of the edge, uncorrected for the cell's charge, and a point charge's Sommerfeld factor at HSE06's harmonic mean mass. That analysis is by our own code. There is no spin–orbit coupling, dispersion term, vibrational entropy or narrowing of the gap by vibrations.", "lab_check": {"result": "This kind missed most of the marks that were set before it was compared with measurements. Only its levels passed. The figures are HSE06's, mostly for Si, Ge and GaN, and no gate oxide or silicon nitride was checked.", "levels": "Passed in HSE06 and DD-r²SCAN, and missed in the other two. 55 of 57 were found, and missed by 0.13 eV on average (10% of the gap), and by up to 0.67. DD-r²SCAN's missed by 0.13, HISS's by 0.18 and r²SCAN's by 0.28. Differences within a host missed by 0.14 eV, which is 90% of their mean size, though those over 0.2 eV had the right sign in 93% of pairs. The only three in oxides (Ga₂O₃ and ZnO) were all about 0.4 eV too shallow (34 to 71% of their depth). HSE06's gaps of GaN and AlN are 8% too narrow, and the other hybrids' 5 to 16% too wide. Oxides' gaps may be further off.", "relaxation_energies": "Missed. 20 were too large by 0.17 eV on average (53% of the measured mean), as an offset and not a factor, and the other hybrids' were larger still. In GaN about 0.07 eV of that comes from how the measured ones are defined. Changes within a host were good to 28%, and those over 0.1 eV had the right sign in 96% of pairs. Ten phonon energies were 37% too low, largely as they leave out the ions beyond the cell.", "light": "Missed. All 16 energies were too low, by 0.45 eV on average (17%; DD-r²SCAN's missed by 12% and HISS's by 11%) and by up to 1.3 in ZnO, though changes over 0.2 eV within a host all had the right sign. Ten widths in GaN were within 11% on average, but their order was unreliable.", "cross_sections": "Missed badly. 30 of 44 got a value. The 16 that release under three times their relaxation energy were off by a median factor of 10, and by up to 10⁵. The other 14 were off by a median factor of about 6,000, and by up to 10¹⁰ or more, nearly all too low, as were all 7 at attractive centres.", "barriers": "Missed. The cross-sections' own had a value for only 11, which missed by 0.02 eV on average, or as much as their size. Of the 16 classical barriers on the curves, 8 were under 0.1 eV, and the rest were 0.12 to 2.3 eV. So a high barrier or a small cross-section here doesn't show that the real capture is slow."}, "known_error": "A random sample, of 69 levels of 25 defects, was repeated in HSE06 in a cell about twice as large, at one k-point. In gaps over 2 eV the levels moved by 0.3% of the gap on average, the relaxation energies by 1.5% of their mean and the barriers by 5% of theirs. In narrower gaps those were 1.3%, 7% and 27%, the last mostly in a few cases. Cross-sections typically moved under twofold, but at worst by over 10⁵ (in Ge). By the later, fuller set of those repeats, about one in nine distances between the minima, and one in seven Huang–Rhys factors, moved by 10% or more. Searching 26 crossings in all coordinates changed their barriers by about 20% of their mean, and lowered 5 by over 0.1 eV. In a small cell, VASP's HSE06 repeated 172 sums of the two relaxation energies to 0.3% of their mean in the wider gaps, and to 0.5% in the narrower. In one more it ended in another electronic state, and was 55% higher. A barrier that rests on an extended curve is rough. Searching 47 defects again, with three times the random moves, found a state that was over 0.1 eV lower at 5 of their 154 stable charges (3%), all in oxides.", "definitions": "Q is the mass-weighted distance along the straight line from the higher charge's minimum (x = 0) to the lower's (x = 1). A charge's relaxation energy is its energy at the other's structure above its own minimum. Its phonon energy is from the cell's curvature along Q about that minimum, and its Huang–Rhys factor counts the phonons in its relaxation. A barrier on the curves is the least classical energy at which the two states meet, with the carrier at its band's edge. Tunnelling or a crossing off the line can make a real activation energy far lower, and a repulsive centre's field adds to it. Marcus's is (released − λ)²/4λ, for the mean relaxation energy λ, where the two are within twofold. A capture is inverted if it releases more than the final charge's relaxation energy. Light's energies are vertical ones, between the level and that band's edge. They're given where they lie in the gap and both charges keep the carrier on the defect, and don't show that it glows. A width is at half height, for a Gaussian. It takes one vibration along the line for all those in the cell, and so is narrower than they would give wherever soft and stiff ones both take part. A cross-section is for direct capture by many phonons alone, into one final structure, and is the coefficient over √(3kT/m), with the density-of-states mass. It leaves out capture through excited or hydrogen-like states, other vibrations, Auger capture and light, so a real one can be far larger. The carrier is taken to be in its band, though many oxides trap holes by themselves. A host's atom between the sites, with an empty site beside it, has sometimes just swung aside by about 1 Å, with its bonds whole. A small v is a vacancy.", "notes_with_values_in_HSE06_unless_they_name_another_method": ["In this host HSE06 traps a hole with no defect, about 0.18 eV from its band's edge. So a defect binds one only by as much as its level is deeper than that.", "Some of these results are doubtful; see the notes after them."], "band_gap_eV": {"HSE06": 5.29, "DD-r²SCAN": 6.01, "HISS": 6.14, "r²SCAN": 4.15}, "level_above_valence_band_eV": {"HSE06": 0.37, "DD-r²SCAN": 0.78, "HISS": 0.87, "r²SCAN": -0.23}, "distance_between_the_minima_u½Å": {"HSE06": 2.4, "DD-r²SCAN": 2.47, "HISS": 2.57, "r²SCAN": 1.97}, "longest_move_of_an_atom_Å": {"HSE06": 0.13, "DD-r²SCAN": 0.14, "HISS": 0.14, "r²SCAN": 0.16}, "part_of_each_relaxation_energy_from_ions_beyond_the_cell_eV": 0.27, "states": [{"charge": 2, "net_spin_μB": 1, "structure_in_HSE06": "One Au lies on a 7-fold site of Zr, with 6 O at 1.95 to 2.07 Å.", "relaxation_is_a_rough_one_from_an_extended_curve_in": "HSE06, DD-r²SCAN and r²SCAN", "relaxation_energy_eV": {"HSE06": 1.0, "DD-r²SCAN": 1.13, "HISS": 1.27, "r²SCAN": 0.73}, "phonon_energy_meV": {"HSE06": 34, "DD-r²SCAN": 35, "HISS": 36, "r²SCAN": 28}, "Huang_Rhys_factor": {"HSE06": 25.0, "DD-r²SCAN": 28.0, "HISS": 31.0, "r²SCAN": 19.0}}, {"charge": 1, "net_spin_μB": 0, "structure_in_HSE06": "One Au lies 0.30 Å from a 7-fold site of Zr, with 6 O at 1.95 to 2.08 Å.", "relaxation_energy_eV": {"HSE06": 1.18, "DD-r²SCAN": 1.25, "HISS": 1.35, "r²SCAN": 0.9}, "phonon_energy_meV": {"HSE06": 38, "DD-r²SCAN": 38, "HISS": 39, "r²SCAN": 37}, "Huang_Rhys_factor": {"HSE06": 27.0, "DD-r²SCAN": 29.0, "HISS": 31.0, "r²SCAN": 20.0}}], "electron_capture": {"reaction": "Au_Zr(+2) + e⁻ → Au_Zr(+1)", "centre": "attractive", "energy_released_eV": {"HSE06": 4.92, "DD-r²SCAN": 5.23, "HISS": 5.27, "r²SCAN": 4.39}, "barrier_rests_on_an_extended_curve_in": "r²SCAN", "barrier_on_the_curves_eV": {"HSE06": "over 2.5", "DD-r²SCAN": "over 2.5", "HISS": "over 2.5", "r²SCAN": "over 2.5"}, "Marcus's_barrier_eV": {"HSE06": "over 2.5", "DD-r²SCAN": "over 2.5", "HISS": "over 2.5", "r²SCAN": "over 2.5"}, "emitted_light_eV": {"HSE06": 3.74, "DD-r²SCAN": 3.99, "HISS": 3.92, "r²SCAN": 3.49}, "its_width_at_0_K_eV": {"HSE06": 0.56, "DD-r²SCAN": 0.57, "HISS": 0.59, "r²SCAN": 0.54}, "doubts_on_the_cross_section": "In HSE06 the capture releases over three times its relaxation energy, where one vibration gives far too little, and other routes usually take over. An attractive centre often captures much faster through its hydrogen-like states.", "direct_multiphonon_cross_section_at_300_K_cm²": {"HSE06": "under 1e-24", "DD-r²SCAN": "under 1e-24", "HISS": "under 1e-24", "r²SCAN": "under 1e-24"}, "in_HSE06": {"coupling_eV_per_u½Å": 0.0044, "coupling_taken_at": "Au_Zr(+2)", "Sommerfeld_factor_at_300_K": 19.0}}, "hole_capture": {"reaction": "Au_Zr(+1) + h⁺ → Au_Zr(+2)", "centre": "repulsive", "energy_released_eV": {"HSE06": 0.37, "DD-r²SCAN": 0.78, "HISS": 0.87, "r²SCAN": -0.23}, "barrier_rests_on_an_extended_curve_in": "DD-r²SCAN and r²SCAN", "barrier_on_the_curves_eV": {"DD-r²SCAN": 0.03, "HISS": 0.04}, "Marcus's_barrier_eV": {"HSE06": 0.12, "DD-r²SCAN": 0.04, "HISS": 0.04, "r²SCAN": 0.34}, "absorbed_light_that_frees_the_carrier_eV": {"HSE06": 1.55, "DD-r²SCAN": 2.02, "HISS": 2.22, "r²SCAN": 0.67}, "direct_multiphonon_cross_section_at_300_K_cm²": {"HSE06": 9.5e-20, "DD-r²SCAN": 2.4e-18, "HISS": 2e-18, "r²SCAN": 6.9e-24}, "its_range_among_the_hybrids_in_decades": 1.4, "in_HSE06": {"coupling_eV_per_u½Å": 0.0096, "coupling_taken_at": "Au_Zr(+2)", "Sommerfeld_factor_at_300_K": 0.0033, "coefficient_at_300_K_cm³_per_s": 6.1e-13, "cross_section_cm²": {"150 K": 4e-21, "450 K": 4.7e-19}, "its_activation_energy_near_300_K_eV": 0.11}}, "agreement_between_methods": {"the_level_lies": {"in the gap's lower half": "HSE06, DD-r²SCAN and HISS", "outside the gap": "r²SCAN"}, "the_lower_barrier_on_the_curves_is": {"the hole's": "HSE06, DD-r²SCAN, HISS and r²SCAN"}, "the_electron's_capture_is": {"inverted": "HSE06, DD-r²SCAN, HISS and r²SCAN"}, "the_hole's_capture_is": {"not inverted": "HSE06, DD-r²SCAN, HISS and r²SCAN"}, "range_of_λ_among_the_hybrids_as_percent_of_its_mean": 18}, "atoms_in_HSE06": {"orbital_that_takes_the_carrier": "By Löwdin's projections at x = 0.5 and one k-point, which can make like atoms differ, it has 63% on O7 (mostly p), 8% on O8 (mostly p) and 5% on O6 (mostly p), and 3% on the half of the atoms that is furthest from the defect.", "bonds_and_near_distances_that_change_most_Å_from_+2_to_+1": ["O7–Zr2 2.207 → 2.049", "O7–Zr3 2.170 → 2.069", "O7–Zr1 2.237 → 2.137", "O6–Zr4 2.611 → 2.522", "Zr3–O10 2.099 → 2.177", "Zr1–O9 2.017 → 2.094"], "columns": "atom | place at x = 0, in Å from the defect's middle | move to x = 1, in Å | moments at x = 0 and 1, in μB | Bader charges likewise", "nearest_atoms": ["Au1 | 0.00 0.00 0.00 | -0.02 0.01 0.00 | 0.00 0.00 | 1.78 1.77", "O1 | -0.73 -0.80 -1.62 | -0.01 0.00 0.00 | 0.00 0.00 | -1.07 -1.07", "O2 | -1.69 0.98 -0.04 | -0.01 0.01 -0.01 | 0.00 0.00 | -1.09 -1.09", "O3 | -0.94 -1.48 0.98 | -0.07 0.02 -0.03 | 0.04 0.00 | -1.10 -1.10", "O4 | 1.06 1.41 -0.97 | 0.00 0.00 -0.01 | 0.00 0.00 | -1.17 -1.18", "O5 | 1.57 -1.16 -0.57 | -0.01 0.01 -0.04 | 0.02 0.00 | -1.16 -1.18", "O6 | 0.78 1.08 1.58 | -0.04 0.08 -0.02 | 0.06 0.00 | -1.16 -1.18", "O7 | 1.44 -1.34 2.12 | -0.07 -0.03 0.01 | 0.75 0.00 | -0.84 -1.33", "Zr1 | 2.35 -2.78 0.68 | -0.06 0.07 0.08 | 0.00 0.00 | 2.73 2.75", "Zr2 | -0.39 -2.27 2.94 | 0.08 0.04 -0.03 | 0.00 0.00 | 2.74 2.73", "Zr3 | 1.92 0.36 3.38 | -0.03 -0.10 -0.07 | 0.00 0.00 | 2.73 2.73", "Zr4 | -0.42 2.97 2.92 | 0.02 -0.02 -0.01 | 0.00 0.00 | 2.72 2.72", "O8 | 3.07 -3.38 2.58 | 0.07 -0.09 -0.01 | 0.07 0.00 | -1.30 -1.33", "O9 | 3.53 -4.24 -0.06 | -0.01 0.03 0.00 | 0.00 0.00 | -1.33 -1.34", "O10 | 2.66 1.02 5.23 | -0.01 -0.03 -0.02 | 0.00 0.00 | -1.33 -1.34"]}, "curves_in_HSE06": {"columns": "x | Q in u½Å | the cell's energy in eV above its own minimum, of Au_Zr(+2) | of Au_Zr(+1). Brackets mark a point that the curve leaves out, as one charge's electrons are changing their state there or before it, and a dash one that wasn't obtained.", "points": ["-1.83 | -4.38 | 2.596 | 6.355", "-1.34 | -3.20 | 1.397 | 4.524", "-0.87 | -2.09 | 0.599 | 3.006", "-0.42 | -1.02 | 0.142 | 1.793", "0.00 | 0.00 | 0.000 | 0.910", "0.25 | 0.60 | 0.049 | 0.521", "0.50 | 1.20 | 0.192 | 0.236", "0.75 | 1.80 | 0.419 | 0.060", "1.00 | 2.40 | (0.557) | 0.000", "1.38 | 3.32 | (0.690) | 0.149", "1.76 | 4.23 | (1.127) | 0.613", "2.14 | 5.14 | (1.900) | 1.415", "2.52 | 6.06 | (3.072) | 2.618"]}, "host_crystal": {"primitive_cell_Å": ["5.1534 0.0000 -0.0098", "0.0000 5.2249 0.0000", "-0.8617 0.0000 5.2606"], "supercell_matrix": [[-1, -2, -1], [1, -2, 1], [-2, 1, 1]], "nearest_image_Å": 12.5, "means_over_directions_in_r²SCAN": {"optical_permittivity": 4.86, "static_permittivity": 20.1, "mean_longitudinal_optical_phonon_meV": 87}, "masses_of_one_band_and_valley_in_HSE06": {"electron": {"density_of_states": 3.1, "harmonic_mean": 1.4}, "hole": {"density_of_states": 3.3, "harmonic_mean": 2.6}}}, "notes_on_the_results": {"notes_with_values_in_HSE06_unless_they_name_another_method": ["This Au_Zr(+1) lies 0.09 eV above the lowest that was found at that charge, and so is metastable. The level between the two charges' lowest states is at 0.28 eV from the valence band's edge.", "In r²SCAN the level lies outside the gap, so one of the two charges would give up its carrier to a band.", "With no defect, this host traps two holes in HSE06 as an O–O bond, and this level is little deeper than that, if at all. "]}, "run_times": ["HSE06 relaxation and search for lower electronic states in our DFT code, 3 runs (144 atoms): 24 to 26 s each on one H100.", "HSE06 in our DFT code: both charges' relaxations, the points of both curves, and the searches for lower electronic states (144 atoms): 208 s on one H100.", "HSE06 relaxation of the perfect supercell, and band edges in the primitive cell, in our DFT code (144 atoms): 16 s on one H200.", "HSE06 electron–phonon couplings with the band edges in our DFT code (144 atoms): 92 s on one H100.", "DD-r²SCAN in our DFT code: both charges' relaxations, the points of both curves, and the searches for lower electronic states (144 atoms): 259 s on one H100.", "DD-r²SCAN relaxation of the perfect supercell, and band edges in the primitive cell, in our DFT code (144 atoms): 24 s on one H200.", "HISS in our DFT code: both charges' relaxations, the points of both curves, and the searches for lower electronic states (144 atoms): 221 s on one H100.", "HISS relaxation of the perfect supercell, and band edges in the primitive cell, in our DFT code (144 atoms): 33 s on one H200.", "r²SCAN in our DFT code: both charges' relaxations, the points of both curves, and the searches for lower electronic states (144 atoms): 1,066 s on 32 vCPUs (AMD EPYC 9755).", "r²SCAN relaxation of the perfect supercell, and band edges in the primitive cell, in our DFT code (144 atoms): 12 s on 32 vCPUs (AMD EPYC)."]}